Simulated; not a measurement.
{"formula": "RuP2", "space_group": "Pnnm", "property": "each d shell's own U and V, and the gap and moments with them", "method": {"name": "linear response for U and V in r²SCAN, starting from the crystal as relaxed in r²SCAN", "program": "dft", "settings": {"element": "Ru"}, "run_in": "r²SCAN+U+V", "as_run": ["The DFT code calculated U and V by linear response in r²SCAN, without spin and with no atom moved, and repeated that until they were self-consistent."], "by_quantity": ["band gap: r²SCAN with its own U and V"], "in_general": "U, the repulsion within a d shell, and V, that with the ligands' p shells, come from their occupations' response to shifted levels, self-consistently in r²SCAN, on the ground state's structure and magnetic order. A U belongs to its functional and orbitals, here the 2+ ions'. Gaps missed measured ones by 0.4 eV on average in chlorides, bromides and chalcogenides, and 1 in oxides. MnF₂'s is over 3 eV too narrow. The DFT code calculates the states, their responses and each U and V. Our own scripts take means, gaps and orbitals' shares from its outputs, and the middle of any V that it gives only as a range.", "caveats": ["U and V are calculated, but the orbitals on which they act were chosen here partly for giving gaps nearer to some measured ones, perhaps including this crystal's."]}, "notes": ["The DFT code calculated U and V by linear response in r²SCAN, without spin and with no atom moved, and repeated that until they were self-consistent."], "structure": {"cell": {"a": 5.116, "b": 5.902, "c": 2.896}, "sites": [["Ru", "2a", 0, 0, 0], ["P", "4g", 0.1628, 0.3736, 0]], "relaxed_in": "r²SCAN", "starting_structure": "a measured one from the Crystallography Open Database"}, "values": {"mean_U_by_linear_response_in_r²SCAN_in_eV": 5.4, "mean_V_to_the_ligands_by_linear_response_in_r²SCAN_in_eV": 0.51, "band_gap_by_r²SCAN+U+V_in_eV": 0.52, "band_gap_by_r²SCAN+U_with_its_own_U_and_no_V_in_eV": 0.41, "largest_moment_of_an_atom_by_r²SCAN+U+V_in_μB": 0}, "notes_on_the_results": {"notes": ["U: Ru 5.40 eV. V: Ru–P 0.54 eV at 2.36 Å and 0.49 eV at 2.37 Å.", "Raising the d levels of one Ru atom drives electrons out of its shell at 0.496 per eV with the potential held, and at 0.143 once the other electrons have responded. U is roughly the difference of those two rates' reciprocals.", "Occupations of the natural d orbitals, out of 1: Ru, 7.11 electrons, 0.91, 0.89, 0.63 × 2, 0.50 of each spin.", "Band gap: U and V give 0.52 eV, the same U alone gives 0.41 eV, and plain r²SCAN gives 0.61 eV.", "Within 0.3 eV of the k-mesh's band edges, the valence band is 95% P p, and the conduction band 56% Ru d and 38% P p. Here d is counted on the 2+ ions' orbitals."]}, "run_times": {"this_calculation": ["r²SCAN+U+V self-consistent Hubbard parameters by DFPT with ground states and bands (6 atoms, 16 k-points, 8-point q-mesh): 2.6 min on 4 vCPUs (Intel Xeon)."]}}